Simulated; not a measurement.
{"formula": "Ag4SiO4", "space_group": "P4_2/n", "property": "point defect", "of": {"defect": "P on Si's site"}, "method": {"name": "DD-RSH-CAM supercell at one k-point, with the atoms held where r²SCAN left them after a search in PBEsol, and corrected for its size", "program": "VASP 6.6.1, with our DFT code for the band gap and the permittivities, and pydefect 0.10.1 for the correction", "known_error": "Seventeen donors' levels were 0.19 eV from measured ones on average, but the six deeper than 0.1 eV were 0.4 off and the worst 1.7."}, "notes": ["Charges from +1 to −1 were calculated, in a supercell of 72 atoms whose images lie 10.5 Å apart. There, at one mean-value k-point, away from Γ, VASP relaxed eight defect structures with PBEsol, and then, with r²SCAN, the best at each charge that the defect held. A relaxation stops, often at its first step in the second functional, once it is predicted to gain under 4 meV more in the first or 8 meV in the second, and that gain is counted. One that runs out of steps may have up to 50 meV left. The size correction (after Kumagai and Oba) uses a static permittivity of 8.6 to 9.1 by axis.", "The remaining notes are on the crystal's structure and ground state.", "r²SCAN puts Cu's and Ag's filled d levels too high, so such a compound's gap is typically 0.8 to 1.5 eV too narrow, and can close."], "caution": "Some of these results are doubtful; see the notes after them.", "values": {"stable_charges": null, "transition_levels": null}, "structure": {"origin_choice": 2, "cell": {"a": 7.415, "c": 4.758}, "sites": [["Ag", "8g", 0.0733, 0.6389, 0.208], ["Si", "2a", 0.25, 0.25, 0.25], ["O", "8g", 0.0794, 0.1871, 0.0549]], "relaxed_in": "r²SCAN", "starting_structure": "a measured one from the Crystallography Open Database"}, "ground_state": {"method": "r²SCAN", "program": "our DFT code", "energy_above_hull_meV_per_atom": 0, "magnetic_order": "none"}, "notes_on_the_results": {"notes": ["VASP then ran DD-RSH-CAM on three of the defect's structures and on the perfect cell, with the atoms held. Those are the states that were stable in r²SCAN or might become so, and the hybrid hasn't tested any other charge. The valence-band top is the perfect cell's highest level, moved by r²SCAN's step from its k-point to the true top, and the gap of 2.5 eV is DD-RSH-CAM's by our DFT code. DD-RSH-CAM's share of exact exchange falls from 100% at short range to 19% at long range, which is the inverse of the crystal's electronic permittivity, and is half way between at 0.4 Å.", "Its levels in DD-RSH-CAM aren't settled, since at a charge of 0 and −1 a carrier has a wide orbital, which in so small a cell gains up to 0.3 eV too much by exchange with itself.", "Counting from the valence-band top, the study from r²SCAN's energies, in HSE06's gap of 1.8 eV, has (+1/0) shallow, about 0.14 eV from the conduction-band bottom by a hydrogen-like model.", "These further numbers aren't settled. By DD-RSH-CAM's own states, at +1, 0 and −1, (+1/0) lies 0.15 eV below the conduction-band bottom, and (0/−1) lies 0.12 eV below the conduction-band bottom. The energy of so spread an electron depends on the cell. At its one k-point, the perfect crystal's lowest empty level lies 0.38 eV above the conduction-band bottom, and the electron gains up to 0.33 eV by exchange with itself."]}, "run_times": {"this_property": ["Our DFT code, r²SCAN DFPT permittivity and Born charges with their ground state (18 atoms, 90 k-points, further k-points of its own for the field's response): 2.4 min on 4 vCPUs (Intel Xeon 6975P-C).", "Our DFT code, RPA@r²SCAN dielectric matrix at one q-point with its ground state (18 atoms, 2 k-points, 1,091 empty bands, 150 eV screening cutoff): 13 s on 16 vCPUs (AMD EPYC).", "Our DFT code, DD-RSH-CAM single point (18 atoms, 54 k-points): 77 s on 16 vCPUs (Intel Xeon).", "Our DFT code, DD-RSH-CAM's screened stand-in single point with band energies (18 atoms, 54 k-points, bands at 2 k-points): 1.8 min on 16 vCPUs (AMD EPYC).", "Our DFT code, r²SCAN single point (18 atoms, 45 k-points): 9 s on 4 vCPUs (AMD EPYC).", "Our DFT code, HSE06 single point with band energies (18 atoms, 54 k-points, bands at 2 k-points): 82 s on 16 vCPUs (AMD EPYC).", "Our DFT code, r²SCAN single point with band energies (18 atoms, 64 k-points, bands at 4 k-points): 10 s on 4 vCPUs (AMD EPYC).", "Our DFT code, r²SCAN DFPT Γ-point phonons, permittivity and Born charges with their ground state (18 atoms, 90 k-points, further k-points of its own for the field's response): 4.6 min on 4 vCPUs (Intel Xeon 6975P-C).", "pydefect, finite-size charge corrections, 10 runs: 2 to 3 s each on 4 vCPUs (AMD EPYC), summing to 24 s.", "Its runs, timed or not, include those on the perfect crystal, and the semilocal search for the defect's structures."]}}